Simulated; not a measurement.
{"formula": "ZnAlON", "space_group": "Pca2_1", "property": "infrared spectrum", "method": {"name": "r²SCAN, from the harmonic vibrations at Γ and the Born charges", "program": "dft", "known_error": "In our tests of r²SCAN on 200 measured infrared and Raman lines of 41 crystals, half of the frequencies were within 1.6% and nine in ten within 7%, soft ones worst, but no intensity was compared with a measurement."}, "notes": ["By symmetry, the optical modes are 12A2, seen in Raman spectra alone; and 11A1 + 11B1 + 11B2, seen in both Raman and infrared spectra.", "Only a few kinds of bond are examined in naming a mode's motion, so it may also stretch others.", "The lines are at their harmonic, transverse frequencies. Stability away from Γ wasn't calculated. Intensities are areas, averaged over directions and for a mole of the formula as it's written. A relative one has the largest as 100, and is null where symmetry forbids the line. Brackets give the direction of the field that is absorbed. Only the main shares of the kinetic energy are given.", "The remaining notes are on the crystal's structure and ground state.", "The gap in r²SCAN is typically 20 to 30% too narrow, by our tests."], "caution": "Some of these results are doubtful; see the notes after them.", "structure": {"cell": {"a": 5.38, "b": 7.073, "c": 5.049}, "sites": [["Zn", "4a", 0.1588, 0.0651, 0], ["Al", "4a", 0.0774, 0.6168, 0.1065], ["O", "4a", 0.1296, 0.5533, 0.7621], ["N", "4a", 0.0265, 0.1465, 0.6612]], "relaxed_in": "r²SCAN", "starting_structure": "a calculated one from the Open Quantum Materials Database"}, "values": {"infrared_active_lines": 33, "strongest_line_cm-1": 829, "its_intensity_km_per_mol": 410, "total_intensity_km_per_mol": 2906, "highest_polar_longitudinal_frequency_cm-1": 936, "lines": [{"frequency_cm-1": 69, "symmetry": "A1 (∥ c)", "relative_intensity": 2, "raman_active": true, "kinetic_energy": "Zn 75%"}, {"frequency_cm-1": 95, "symmetry": "A2", "relative_intensity": null, "raman_active": true, "kinetic_energy": "Zn 93%"}, {"frequency_cm-1": 103, "symmetry": "B1 (∥ a)", "relative_intensity": 0, "raman_active": true, "kinetic_energy": "Zn 87%"}, {"frequency_cm-1": 125, "symmetry": "B2 (∥ b)", "relative_intensity": 0, "raman_active": true, "kinetic_energy": "Zn 89%"}, {"frequency_cm-1": 126, "symmetry": "B1 (∥ a)", "relative_intensity": 0, "raman_active": true, "kinetic_energy": "Zn 33%, O 33%, Al 28%"}, {"frequency_cm-1": 128, "symmetry": "A1 (∥ c)", "relative_intensity": 0, "raman_active": true, "kinetic_energy": "Zn 51%, O 20%, Al 18%"}, {"frequency_cm-1": 141, "symmetry": "A1 (∥ c)", "relative_intensity": 0, "raman_active": true, "kinetic_energy": "Zn 83%"}, {"frequency_cm-1": 171, "symmetry": "A2", "relative_intensity": null, "raman_active": true, "kinetic_energy": "Zn 89%"}, {"frequency_cm-1": 178, "symmetry": "B2 (∥ b)", "relative_intensity": 0, "raman_active": true, "kinetic_energy": "Zn 86%"}, {"frequency_cm-1": 196, "symmetry": "A2", "relative_intensity": null, "raman_active": true, "kinetic_energy": "Zn 66%, Al 16%"}, {"frequency_cm-1": 226, "symmetry": "B1 (∥ a)", "relative_intensity": 0, "raman_active": true, "kinetic_energy": "Zn 55%, Al 27%"}, {"frequency_cm-1": 243, "symmetry": "A1 (∥ c)", "relative_intensity": 0, "raman_active": true, "kinetic_energy": "O 54%, Al 39%"}, {"frequency_cm-1": 258, "symmetry": "B2 (∥ b)", "relative_intensity": 14, "raman_active": true, "kinetic_energy": "Zn 43%, O 43%"}, {"frequency_cm-1": 279, "symmetry": "B1 (∥ a)", "relative_intensity": 0, "raman_active": true, "kinetic_energy": "O 45%, Zn 42%"}, {"frequency_cm-1": 290, "symmetry": "A2", "relative_intensity": null, "raman_active": true, "kinetic_energy": "O 67%, Zn 17%"}, {"frequency_cm-1": 318, "symmetry": "A1 (∥ c)", "relative_intensity": 1, "raman_active": true, "kinetic_energy": "Al 45%, O 45%"}, {"frequency_cm-1": 328, "symmetry": "B2 (∥ b)", "relative_intensity": 0, "raman_active": true, "kinetic_energy": "Al 67%, O 25%"}, {"frequency_cm-1": 344, "symmetry": "A2", "relative_intensity": null, "raman_active": true, "kinetic_energy": "Al 71%, O 25%"}, {"frequency_cm-1": 385, "symmetry": "A2", "relative_intensity": null, "raman_active": true, "kinetic_energy": "Al 52%, O 18%, N 15%"}, {"frequency_cm-1": 415, "symmetry": "B1 (∥ a)", "relative_intensity": 19, "raman_active": true, "kinetic_energy": "Al 44%, O 31%"}, {"frequency_cm-1": 424, "symmetry": "A1 (∥ c)", "relative_intensity": 3, "raman_active": true, "kinetic_energy": "Al 67%, N 28%"}, {"frequency_cm-1": 436, "symmetry": "B2 (∥ b)", "relative_intensity": 19, "raman_active": true, "kinetic_energy": "O 57%, Al 38%"}, {"frequency_cm-1": 439, "symmetry": "B1 (∥ a)", "relative_intensity": 95, "raman_active": true, "kinetic_energy": "N 76%"}, {"frequency_cm-1": 442, "symmetry": "A2", "relative_intensity": null, "raman_active": true, "kinetic_energy": "N 46%, Al 42%"}, {"frequency_cm-1": 456, "symmetry": "A1 (∥ c)", "relative_intensity": 66, "raman_active": true, "kinetic_energy": "N 77%, Zn 16%"}, {"frequency_cm-1": 493, "symmetry": "A2", "relative_intensity": null, "raman_active": true, "kinetic_energy": "N 45%, Al 44%"}, {"frequency_cm-1": 502, "symmetry": "B2 (∥ b)", "relative_intensity": 2, "raman_active": true, "kinetic_energy": "N 61%, Al 34%"}, {"frequency_cm-1": 520, "symmetry": "B2 (∥ b)", "relative_intensity": 0, "raman_active": true, "kinetic_energy": "Al 50%, N 42%"}, {"frequency_cm-1": 543, "symmetry": "A1 (∥ c)", "relative_intensity": 60, "raman_active": true, "kinetic_energy": "N 83%"}, {"frequency_cm-1": 544, "symmetry": "B1 (∥ a)", "relative_intensity": 7, "raman_active": true, "kinetic_energy": "Al 69%, N 27%"}, {"frequency_cm-1": 561, "symmetry": "A2", "relative_intensity": null, "raman_active": true, "kinetic_energy": "N 85%"}, {"frequency_cm-1": 579, "symmetry": "B2 (∥ b)", "relative_intensity": 11, "raman_active": true, "kinetic_energy": "N 86%"}, {"frequency_cm-1": 598, "symmetry": "B1 (∥ a)", "relative_intensity": 8, "raman_active": true, "kinetic_energy": "N 68%, Al 30%"}, {"frequency_cm-1": 639, "symmetry": "A1 (∥ c)", "relative_intensity": 76, "raman_active": true, "kinetic_energy": "O 70%, Al 30%", "motion": "stretches Al–O"}, {"frequency_cm-1": 650, "symmetry": "B1 (∥ a)", "relative_intensity": 80, "raman_active": true, "kinetic_energy": "O 72%, Al 28%", "motion": "stretches Al–O"}, {"frequency_cm-1": 661, "symmetry": "B2 (∥ b)", "relative_intensity": 25, "raman_active": true, "kinetic_energy": "O 76%, Al 22%", "motion": "stretches Al–O"}, {"frequency_cm-1": 662, "symmetry": "A1 (∥ c)", "relative_intensity": 19, "raman_active": true, "kinetic_energy": "O 75%, Al 20%", "motion": "stretches Al–O"}, {"frequency_cm-1": 680, "symmetry": "A2", "relative_intensity": null, "raman_active": true, "kinetic_energy": "O 79%, Al 18%", "motion": "stretches Al–O"}, {"frequency_cm-1": 708, "symmetry": "B1 (∥ a)", "relative_intensity": 2, "raman_active": true, "kinetic_energy": "O 91%", "motion": "stretches Al–O"}, {"frequency_cm-1": 725, "symmetry": "A2", "relative_intensity": null, "raman_active": true, "kinetic_energy": "O 85%", "motion": "stretches Al–O"}, {"frequency_cm-1": 738, "symmetry": "B2 (∥ b)", "relative_intensity": 70, "raman_active": true, "kinetic_energy": "O 78%, Al 21%", "motion": "stretches Al–O"}, {"frequency_cm-1": 829, "symmetry": "B2 (∥ b)", "relative_intensity": 100, "raman_active": true, "kinetic_energy": "N 78%, Al 20%", "motion": "stretches Al–N"}, {"frequency_cm-1": 838, "symmetry": "B1 (∥ a)", "relative_intensity": 23, "raman_active": true, "kinetic_energy": "N 76%, Al 23%", "motion": "stretches Al–N"}, {"frequency_cm-1": 838, "symmetry": "A2", "relative_intensity": null, "raman_active": true, "kinetic_energy": "N 76%, Al 23%", "motion": "stretches Al–N"}, {"frequency_cm-1": 907, "symmetry": "A1 (∥ c)", "relative_intensity": 4, "raman_active": true, "kinetic_energy": "N 71%, Al 29%", "motion": "stretches Al–N"}]}, "ground_state": {"method": "r²SCAN", "program": "dft", "energy_above_hull_meV_per_atom": 65, "magnetic_order": "none"}, "notes_on_the_results": {"notes": ["The second strongest line, at 439 cm⁻¹, is 95% as strong as the strongest, so a small error could make them change places.", "The Born charges, as means over directions and each element's atoms, are 1.68 for Zn, 2.72 for Al, −2.10 for O and −2.30 for N. A line's dipole needn't follow from the mean Born charges, since their principal values run from 0.84 to 2.23 for Zn and from −2.52 to −1.56 for O.", "The remaining notes are on the crystal's structure and ground state.", "The crystal lies 65 meV per atom above another structure of this formula, one from OQMD in space group Pmc2_1."]}, "run_times": {"this_property": ["r²SCAN DFPT Γ-point phonons, permittivity and Born charges with their ground state (16 atoms, 72 k-points, further k-points of its own for the field's response): 36 s on 16 vCPUs (AMD EPYC)."]}}